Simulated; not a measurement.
{"material": "amorphous Hf₀.₇Nb₀.₃O₁.₅₆N₀.₃₉ on GaN", "family": "amorphous insulators on GaN and silicon carbide", "design": {"channel": "GaN", "host": "Hf", "guest": "Nb", "share": 0.3, "nitrogen": 0.2}, "what": "one cell of amorphous Hf₀.₇Nb₀.₃O₁.₅₆N₀.₃₉", "formula": "Hf24Nb10N14O52", "method": "Quenched from the melt with the learned potential PET-MAD, which also gave the vibrations, and relaxed with its cell in r²SCAN (our DFT code). The gap with vibrations is from one snapshot, so its difference from the gap at rest is noisy. A gap is at Γ. It passes over one filled level for every 20 anions, and up to as many empty ones that are spread over fewer than ten atoms. The optical permittivity is from r²SCAN in VASP.", "check_against_measurements": {"summary": "Barriers for holes were compared with 18 photoemission values from three groups, mostly of simple oxides on GaN. A change of insulator within one group's values was 0.63 eV off, against 1.03 eV for predicting no change, but among the metal oxides alone it was hardly better than predicting no change. Barriers for electrons failed the same check (1.6 eV off, no better than no change), and oxynitrides, the interface's own dipole and the other properties are unchecked.", "properties": {"barrier for holes": {"bar": "missed, with an error in a change of 0.63 eV, where 0.5 was allowed and predicting no change gives 1.03", "least_change_taken_as_resolved": "0.65 eV"}}, "failed": {"barrier for electrons": "an error in a change of 1.63 eV, against a bar of 0.50 and 1.60 for predicting no change"}}, "known_limit": "Against 12 measured cases on GaN and SiC, ten of this method's conduction edges were within about 0.8 eV, as often high as low. MgO's was about 3 eV too low, and that of an oxide of Al and Ti 1.5 eV too high. So a change in the barrier for electrons between insulators was no better than predicting none.", "caveats": ["By our own rule, a cell is partly crystallised if its cations' strongest Bragg peak is over half a perfect crystal's. Glassy ones have 0.15 to 0.4 of it, and some lie between.", "The hybrid's gaps of these glasses can miss those of real films by about 2 eV either way. Silica's is 9.9 eV against a measured 8.9 (Afanas'ev and Stesmans, 2000), and MgO's barriers on GaN are 2.3 eV for holes and 0.1 for electrons, against a measured 1.2 and 2.8 (Supardan and colleagues, 2019)."], "quench_ps": 13.8, "partly_crystallised": false, "density_g_cm3": 7.237, "optical_permittivity_zz": 4.546, "gap_ev": {"r2scan": 2.781, "hse06": 3.644, "dielectric_dependent_pbe0": 4.159, "dielectric_dependent_pbe0_with_vibrations": 4.08}, "cations": {"Hf": {"anions_around": 6.333, "median_bond_angstrom": 2.113}, "Nb": {"anions_around": 5.3, "median_bond_angstrom": 2.007}}, "largest_force_left_ev_angstrom": 0.029, "structure_from_learned_potential": {"lattice_angstrom": [[11.234, 0.0, 0.0], [0.0, 11.234, 0.0], [0.0, 0.0, 11.234]], "sites_fractional": [["O", 0.9371, 0.0911, 0.6862], ["O", 0.2134, 0.5503, 0.1361], ["O", 0.4841, 0.8195, 0.7556], ["Hf", 0.0076, 0.8825, 0.0987], ["Hf", 0.7295, 0.7407, 0.4964], ["O", 0.6941, 0.8502, 0.3515], ["Nb", 0.229, 0.9145, 0.5029], ["Hf", 0.454, 0.7102, 0.2646], ["O", 0.5216, 0.1095, 0.6586], ["O", 0.3044, 0.148, 0.801], ["Nb", 0.3049, 0.5429, 0.9925], ["N", 0.0803, 0.2632, 0.7686], ["O", 0.8003, 0.6346, 0.3579], ["Hf", 0.898, 0.6404, 0.93], ["O", 0.9065, 0.1882, 0.1613], ["O", 0.082, 0.5804, 0.4232], ["N", 0.1076, 0.0197, 0.1668], ["Nb", 0.0427, 0.4118, 0.8998], ["O", 0.7965, 0.7097, 0.055], ["O", 0.8585, 0.7148, 0.7685], ["Hf", 0.559, 0.9604, 0.3941], ["Hf", 0.2223, 0.5785, 0.556], ["O", 0.6196, 0.063, 0.2602], ["N", 0.7152, 0.0952, 0.0178], ["O", 0.22, 0.1679, 0.0105], ["O", 0.3584, 0.9683, 0.0677], ["N", 0.5378, 0.6617, 0.4352], ["O", 0.5277, 0.239, 0.8876], ["Hf", 0.2708, 0.9183, 0.2146], ["O", 0.497, 0.4698, 0.2816], ["Nb", 0.7171, 0.2765, 0.4283], ["N", 0.4504, 0.8827, 0.2828], ["Hf", 0.7646, 0.5374, 0.7141], ["O", 0.8661, 0.251, 0.8821], ["Hf", 0.6087, 0.6118, 0.0298], ["Hf", 0.0991, 0.0543, 0.7642], ["Nb", 0.4738, 0.5043, 0.4535], ["Nb", 0.2494, 0.3157, 0.7528], ["O", 0.4697, 0.4827, 0.0286], ["Hf", 0.7857, 0.7572, 0.2255], ["O", 0.2589, 0.8989, 0.8392], ["O", 0.049, 0.8796, 0.7405], ["Nb", 0.5619, 0.258, 0.7326], ["Hf", 0.3943, 0.1325, 0.9814], ["Hf", 0.8901, 0.2754, 0.7009], ["Hf", 0.1485, 0.7435, 0.8354], ["O", 0.6952, 0.4542, 0.0929], ["O", 0.6219, 0.6827, 0.1952], ["O", 0.1089, 0.6546, 0.6819], ["N", 0.2157, 0.0257, 0.6262], ["O", 0.4104, 0.567, 0.6074], ["O", 0.4595, 0.2242, 0.1179], ["O", 0.9391, 0.4644, 0.2528], ["N", 0.0828, 0.5736, 0.9108], ["N", 0.8471, 0.8691, 0.5476], ["O", 0.4694, 0.0009, 0.8813], ["O", 0.6206, 0.8837, 0.5655], ["Hf", 0.7557, 0.0029, 0.6198], ["Hf", 0.8629, 0.369, 0.1319], ["O", 0.315, 0.5201, 0.4064], ["N", 0.3122, 0.6714, 0.8883], ["Nb", 0.8191, 0.0886, 0.8869], ["O", 0.0096, 0.7871, 0.9496], ["N", 0.2442, 0.4042, 0.8933], ["N", 0.7171, 0.2833, 0.2573], ["O", 0.2881, 0.7525, 0.5733], ["O", 0.8411, 0.936, 0.1772], ["O", 0.4141, 0.7001, 0.0885], ["O", 0.9726, 0.742, 0.2208], ["O", 0.2049, 0.4209, 0.627], ["O", 0.7512, 0.9411, 0.7975], ["O", 0.4142, 0.9259, 0.5341], ["O", 0.7377, 0.1602, 0.7279], ["O", 0.8921, 0.4701, 0.9867], ["O", 0.4214, 0.3313, 0.6875], ["O", 0.2451, 0.0059, 0.3668], ["O", 0.0416, 0.3279, 0.0542], ["O", 0.1674, 0.7965, 0.1255], ["Hf", 0.1332, 0.657, 0.2496], ["Hf", 0.3888, 0.0024, 0.7164], ["O", 0.9219, 0.4506, 0.7576], ["N", 0.9828, 0.0408, 0.948], ["O", 0.8621, 0.6159, 0.5668], ["N", 0.7011, 0.5987, 0.8702], ["Hf", 0.5555, 0.3623, 0.1595], ["O", 0.0851, 0.8315, 0.4874], ["Hf", 0.6677, 0.7771, 0.805], ["Hf", 0.9774, 0.772, 0.6198], ["Nb", 0.7585, 0.0905, 0.1757], ["Hf", 0.4052, 0.8341, 0.9455], ["N", 0.8544, 0.3477, 0.503], ["O", 0.6921, 0.376, 0.7052], ["O", 0.5828, 0.7852, 0.9595], ["O", 0.2687, 0.7469, 0.3159], ["Hf", 0.9167, 0.5092, 0.4219], ["O", 0.645, 0.6711, 0.6494], ["O", 0.5835, 0.3656, 0.481], ["Nb", 0.0667, 0.1447, 0.0645], ["Hf", 0.4651, 0.7469, 0.5919], ["O", 0.7059, 0.113, 0.4787]]}, "structure_after_r2scan": {"lattice_angstrom": [[11.011, -0.009, -0.239], [-0.009, 10.898, -0.22], [-0.239, -0.22, 11.943]], "sites_fractional": [["O", 0.9321, 0.0892, 0.6906], ["O", 0.2009, 0.5509, 0.1168], ["O", 0.4688, 0.8191, 0.7333], ["Hf", 0.0047, 0.8719, 0.118], ["Hf", 0.7294, 0.732, 0.4946], ["O", 0.7004, 0.8505, 0.36], ["Nb", 0.2217, 0.9226, 0.4931], ["Hf", 0.461, 0.7189, 0.2626], ["O", 0.5203, 0.1131, 0.6686], ["O", 0.305, 0.1559, 0.7826], ["Nb", 0.295, 0.5458, 0.9884], ["N", 0.0782, 0.2676, 0.7771], ["O", 0.7963, 0.6308, 0.3558], ["Hf", 0.9106, 0.641, 0.9324], ["O", 0.9044, 0.189, 0.1568], ["O", 0.0891, 0.5725, 0.4201], ["N", 0.1133, 0.0292, 0.1469], ["Nb", 0.0565, 0.3994, 0.9105], ["O", 0.8047, 0.7154, 0.0572], ["O", 0.9191, 0.6818, 0.7671], ["Hf", 0.573, 0.9702, 0.4115], ["Hf", 0.2302, 0.5672, 0.5429], ["O", 0.6478, 0.0868, 0.3027], ["N", 0.6828, 0.0858, 0.0357], ["O", 0.1754, 0.1222, 0.9414], ["O", 0.3528, 0.0142, 0.0648], ["N", 0.5427, 0.6667, 0.4281], ["O", 0.5283, 0.257, 0.8822], ["Hf", 0.2885, 0.9407, 0.2066], ["O", 0.4932, 0.4832, 0.2705], ["Nb", 0.7106, 0.2616, 0.4053], ["N", 0.4439, 0.8983, 0.3103], ["Hf", 0.7881, 0.5452, 0.7103], ["O", 0.8744, 0.2322, 0.9125], ["Hf", 0.6362, 0.6187, 0.0163], ["Hf", 0.114, 0.0531, 0.768], ["Nb", 0.4709, 0.4931, 0.4321], ["Nb", 0.2471, 0.3245, 0.7476], ["O", 0.4712, 0.5214, 0.0364], ["Hf", 0.7847, 0.7582, 0.232], ["O", 0.2545, 0.9076, 0.8362], ["O", 0.0423, 0.8803, 0.7509], ["Nb", 0.5629, 0.2667, 0.7368], ["Hf", 0.3738, 0.157, 0.9586], ["Hf", 0.8776, 0.2611, 0.7461], ["Hf", 0.1477, 0.7404, 0.832], ["O", 0.7024, 0.4537, 0.0752], ["O", 0.6197, 0.6913, 0.1764], ["O", 0.1484, 0.6675, 0.6735], ["N", 0.2082, 0.0222, 0.6271], ["O", 0.4153, 0.5713, 0.5837], ["O", 0.437, 0.2585, 0.0916], ["O", 0.9578, 0.4702, 0.2463], ["N", 0.1018, 0.5629, 0.8985], ["N", 0.846, 0.8613, 0.5663], ["O", 0.4629, 0.0137, 0.8806], ["O", 0.6188, 0.8824, 0.5611], ["Hf", 0.7619, 0.0041, 0.6343], ["Hf", 0.871, 0.3726, 0.1294], ["O", 0.3135, 0.4424, 0.428], ["N", 0.3125, 0.6873, 0.9083], ["Nb", 0.7857, 0.069, 0.9131], ["O", 0.0351, 0.7786, 0.9738], ["N", 0.2623, 0.387, 0.8994], ["N", 0.7129, 0.2917, 0.2356], ["O", 0.2869, 0.751, 0.5203], ["O", 0.8394, 0.9386, 0.1941], ["O", 0.3807, 0.7887, 0.1166], ["O", 0.9657, 0.7263, 0.2239], ["O", 0.1915, 0.4257, 0.6342], ["O", 0.7384, 0.9252, 0.8022], ["O", 0.4076, 0.9398, 0.5395], ["O", 0.7277, 0.1496, 0.7648], ["O", 0.916, 0.4784, 0.0024], ["O", 0.4219, 0.3453, 0.6925], ["O", 0.2269, 0.004, 0.3606], ["O", 0.0592, 0.3163, 0.0571], ["O", 0.1634, 0.8056, 0.1934], ["Hf", 0.1351, 0.634, 0.2522], ["Hf", 0.3867, 0.9984, 0.7109], ["O", 0.9189, 0.4411, 0.7888], ["N", 0.932, 0.0051, 0.9786], ["O", 0.8709, 0.6048, 0.5601], ["N", 0.7189, 0.6138, 0.86], ["Hf", 0.5556, 0.3785, 0.148], ["O", 0.0751, 0.8341, 0.4877], ["Hf", 0.6363, 0.775, 0.7966], ["Hf", 0.9898, 0.7681, 0.6202], ["Nb", 0.7552, 0.1007, 0.179], ["Hf", 0.3943, 0.8602, 0.9595], ["N", 0.8483, 0.3414, 0.4561], ["O", 0.7108, 0.3697, 0.6992], ["O", 0.561, 0.7765, 0.9473], ["O", 0.3025, 0.6533, 0.3108], ["Hf", 0.9174, 0.5052, 0.4075], ["O", 0.6553, 0.6691, 0.6474], ["O", 0.5812, 0.3609, 0.4628], ["Nb", 0.0461, 0.1308, 0.0436], ["Hf", 0.4629, 0.7528, 0.5669], ["O", 0.7063, 0.1165, 0.5077]]}, "run_times": ["r²SCAN and HSE06 on the channel's crystal in our DFT code (4 atoms): 11 s on 16 vCPUs (Intel Xeon).", "melt, quench and vibrations of the glass with PET-MAD, 6 runs (100 atoms): 852 to 2,712 s each on 4 vCPUs (AMD EPYC, Intel Xeon).", "r²SCAN relaxation of the glass in our DFT code, 6 runs (100 atoms): 165 to 1,984 s each on 16 vCPUs (AMD EPYC, Intel Xeon).", "levels of the glass in our DFT code, once with HSE06 and twice with dielectric-dependent PBE0, 6 runs (100 atoms): 348 to 822 s each on 16 vCPUs (AMD EPYC, Intel Xeon).", "melt and quench of the insulator on the channel with PET-MAD, 10 runs (283 atoms): 808 to 1,957 s each on 16 vCPUs (AMD EPYC, Intel Xeon).", "r²SCAN relaxation of the stack in our DFT code, 10 runs (373 atoms): 467 to 1,221 s each on 16 vCPUs (Intel Xeon)."]}